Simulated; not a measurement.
{"formula": "Ca6Zn2O", "space_group": "P2_1/c", "property": "a calculation that gave no result", "of": {"calculation": "a slab", "settings": {"faces": 3, "most_electrons": 2100, "hybrid_electrons": 1200, "states": true, "thickness": 12, "hybrid": false}, "face": "(0 0 1)", "cut": "2 of 2"}, "method": {"name": "a slab, for the crystal as relaxed in r²SCAN", "program": "dft"}, "caution": "The crystal's structure or ground state is in some doubt; see the notes after the results.", "structure": {"cell": {"a": 6.774, "b": 7.314, "c": 11.9, "beta": 123.17}, "sites": [["Ca", "4e", 0.1353, 0.0215, 0.2359], ["Ca", "4e", 0.2205, 0.7083, 0.0482], ["Ca", "4e", 0.3437, 0.1794, 0.0474], ["Zn", "4e", 0.2834, 0.0843, 0.7505], ["O", "2a", 0, 0, 0]], "relaxed_in": "r²SCAN", "starting_structure": "a calculated one from the Alexandria database"}, "ground_state": {"method": "r²SCAN", "program": "dft", "energy_above_hull_meV_per_atom": 64, "magnetic_order": "ferromagnetic", "kind_of_order_is_decided_in_this_method": false}, "notes_on_the_results": {"notes": ["The slab of (0 0 1) gave no values. A run needed more time or memory than it was given.", "The remaining notes are on the crystal's structure and ground state.", "The magnetic order is undecided, since no order with opposed spins was tried. DFT often gives a metal weak moments that the real one lacks, so this one's may not be real."]}, "run_times": {"this_calculation": ["The learned potential PET-OMat, first guess at the structure, which DFT may not use (18 atoms): 18 s on 4 vCPUs (AMD EPYC).", "The learned potential PET-OMat, screening and relaxations of candidate slabs, 3 runs (at most 96 atoms): from 75 s (1 face) to 5.0 min (13 faces) on 16 vCPUs (AMD EPYC), summing to 7.7 min.", "r²SCAN relaxation in a fixed cell, 3 runs (36 atoms, spin-polarised, cell with vacuum): from 8.5 min (20 k-points, 9 steps) to 9.8 min (30 k-points, 4 steps) on 16 vCPUs (AMD EPYC), summing to 28 min.", "r²SCAN single point, 6 runs (spin-polarised): from 3.8 min (18 atoms, 432 k-points) to 15 min (36 atoms, 64 k-points, cell with vacuum) on 16 vCPUs (AMD EPYC), summing to 49 min.", "r²SCAN relaxation in a fixed cell, unfinished (72 atoms, 18 k-points, spin-polarised, cell with vacuum): 9.8 h on 16 vCPUs (AMD EPYC).", "Together these used 179 vCPU-hours."]}}